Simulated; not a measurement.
{"formula": "Gd2CuO4", "space_group": "I4/mmm", "property": "permittivity and refractive index", "units": {}, "notes": ["The starting structure is a calculated one from the Materials Project, with 7 atoms in the primitive cell.", "The ground states with a U are in r²SCAN+U (U = 3 eV on Cu).", "Each ground state has the lowest of a few collinear magnetic orders, which needn't be the real crystal's.", "A method without structure_from relaxed the crystal itself. Its time sums all of its runs on this crystal, with any search of magnetic orders. A method with structure_from starts from that ground state, whose runs its time leaves out, and so does one with relaxed_again_from, which then relaxes the crystal by its own method. Runs on elements and free atoms, which many crystals share, are mostly left out too. Machines differ, so like runs' times can differ severalfold. K-points are counted before symmetry."], "notes_on_several_methods": [{"methods": ["r²SCAN with independent particles and r²SCAN's gap", "r²SCAN with independent particles and HSE06's gap", "r²SCAN with independent particles and HSE06's gap, at 589 nm", "r²SCAN with independent particles and HSE06's gap, at long wavelengths"], "note": "r²SCAN misplaces the f levels of Gd, so the transitions from or to them are unreliable."}, {"methods": ["r²SCAN+U with independent particles and r²SCAN+U's gap", "r²SCAN+U with independent particles and HSE06's gap", "r²SCAN+U with independent particles and HSE06's gap, at 589 nm", "r²SCAN+U with independent particles and HSE06's gap, at long wavelengths"], "note": "r²SCAN+U misplaces the f levels of Gd, so the transitions from or to them are unreliable."}], "calculated": {"meta-GGAs": [{"method": "r²SCAN with independent particles and r²SCAN's gap", "program": "our DFT code", "structure_from": "r²SCAN", "calculation": "an absorption spectrum", "magnetic_order_of_its_ground_state": "antiferromagnetic", "qualified_as": {"electronic permittivity": "a mean over directions", "refractive index": "at long wavelengths; a mean over directions", "birefringence": "at long wavelengths; in size"}, "values": {"electronic permittivity": 7.4, "refractive index": 2.72, "birefringence": 0.849}, "vCPU_hours": 8.1, "longest_run": "Our DFT code, r²SCAN single point with independent-particle optics (14 atoms, 600 k-points, 88 empty bands, spin-polarised): 30 min on 16 vCPUs (AMD EPYC)"}, {"method": "r²SCAN+D3, with PBEsol+U's ε∞", "program": "our DFT code", "structure_from": "r²SCAN+D3", "calculation": "the dielectric response", "magnetic_order_of_its_ground_state": "antiferromagnetic", "values": {"static permittivity": 19.4}, "details": {"static permittivity": "a mean over directions, with 22 along a and 14.4 along c of the calculated I4/mmm cell"}, "vCPU_hours": 20, "longest_run": "Our DFT code, PBEsol+U DFPT Γ-point phonons, permittivity and Born charges with their ground state (14 atoms, 200 k-points, 800-point k-mesh for the field's response in a reduced basis, spin-polarised): 25 min on 16 vCPUs (Intel Xeon)", "time_is_shared_with": ["PBEsol+U"]}, {"method": "r²SCAN+D4, with PBEsol+U's ε∞", "program": "our DFT code", "structure_from": "r²SCAN+D4", "calculation": "the dielectric response", "magnetic_order_of_its_ground_state": "antiferromagnetic", "values": {"static permittivity": 19.8}, "details": {"static permittivity": "a mean over directions, with 22.4 along a and 14.6 along c of the calculated I4/mmm cell"}, "vCPU_hours": 18, "longest_run": "Our DFT code, PBEsol+U DFPT Γ-point phonons, permittivity and Born charges with their ground state (14 atoms, 200 k-points, 800-point k-mesh for the field's response in a reduced basis, spin-polarised): 20 min on 16 vCPUs (AMD EPYC)", "time_is_shared_with": ["PBEsol+U"]}, {"method": "r²SCAN+rVV10, with PBEsol+U's ε∞", "program": "our DFT code", "structure_from": "r²SCAN+rVV10", "calculation": "the dielectric response", "magnetic_order_of_its_ground_state": "antiferromagnetic", "values": {"static permittivity": 19.3}, "details": {"static permittivity": "a mean over directions, with 21.8 along a and 14.2 along c of the calculated I4/mmm cell"}, "vCPU_hours": 24, "longest_run": "Our DFT code, PBEsol+U DFPT Γ-point phonons, permittivity and Born charges with their ground state (14 atoms, 200 k-points, 800-point k-mesh for the field's response in a reduced basis, spin-polarised): 26 min on 16 vCPUs (Intel Xeon)", "time_is_shared_with": ["PBEsol+U"]}, {"method": "r²SCAN, with PBEsol+U's ε∞", "program": "our DFT code", "structure_from": "r²SCAN", "calculation": "the dielectric response", "magnetic_order_of_its_ground_state": "antiferromagnetic", "values": {"static permittivity": 20.3}, "details": {"static permittivity": "a mean over directions, with 23 along a and 14.9 along c of the calculated I4/mmm cell"}, "vCPU_hours": 22, "longest_run": "Our DFT code, PBEsol+U DFPT Γ-point phonons, permittivity and Born charges with their ground state (14 atoms, 200 k-points, 800-point k-mesh for the field's response in a reduced basis, spin-polarised): 30 min on 16 vCPUs (Intel Xeon)", "time_is_shared_with": ["PBEsol+U"]}], "functionals with a Hubbard U": [{"method": "PBEsol+U", "program": "our DFT code", "relaxed_again_from": "r²SCAN", "calculation": "the dielectric response", "magnetic_order_of_its_ground_state": "antiferromagnetic", "qualified_as": {"static permittivity": "on the crystal relaxed again in that, with a U of 7 eV on Cu", "electronic permittivity": "on the crystal relaxed again in that, with a U of 7 eV on Cu", "refractive index": "of the electrons alone, at long wavelengths, on the crystal relaxed again in that, with a U of 7 eV on Cu", "birefringence": "of the electrons alone, at long wavelengths, on the crystal relaxed again in that, with a U of 7 eV on Cu; in size"}, "values": {"static permittivity": 21.8, "electronic permittivity": 6.94, "refractive index": 2.63, "birefringence": 0.649}, "details": {"static permittivity": "a mean over directions, with 24.7 along a and 16.1 along c of the calculated I4/mmm cell", "electronic permittivity": "a mean over directions, with 8.02 along a and 4.76 along c of the calculated I4/mmm cell", "refractive index": "a mean over directions, with 2.83 along a and 2.18 along c of the calculated I4/mmm cell"}, "vCPU_hours": 5.2, "longest_run": "Our DFT code, PBEsol+U DFPT Γ-point phonons, permittivity and Born charges with their ground state (14 atoms, 200 k-points, 800-point k-mesh for the field's response in a reduced basis, spin-polarised): 18 min on 16 vCPUs (AMD EPYC)"}, {"method": "PBEsol+U", "program": "our DFT code", "structure_from": "r²SCAN", "calculation": "the dielectric response", "magnetic_order_of_its_ground_state": "antiferromagnetic", "qualified_as": {"electronic permittivity": "on the structure from r²SCAN", "refractive index": "on the structure from r²SCAN, of the electrons alone, at long wavelengths", "birefringence": "on the structure from r²SCAN, of the electrons alone, at long wavelengths; in size"}, "values": {"electronic permittivity": 6.91, "refractive index": 2.63, "birefringence": 0.65}, "details": {"electronic permittivity": "a mean over directions, with 7.99 along a and 4.74 along c of the calculated I4/mmm cell", "refractive index": "a mean over directions, with 2.83 along a and 2.18 along c of the calculated I4/mmm cell"}, "vCPU_hours": 22, "longest_run": "Our DFT code, PBEsol+U DFPT Γ-point phonons, permittivity and Born charges with their ground state (14 atoms, 200 k-points, 800-point k-mesh for the field's response in a reduced basis, spin-polarised): 30 min on 16 vCPUs (Intel Xeon)", "time_is_shared_with": ["r²SCAN, with PBEsol+U's ε∞"]}, {"method": "PBEsol+U", "program": "our DFT code", "structure_from": "r²SCAN+rVV10", "calculation": "the dielectric response", "magnetic_order_of_its_ground_state": "antiferromagnetic", "qualified_as": {"electronic permittivity": "on the structure from r²SCAN+rVV10", "refractive index": "on the structure from r²SCAN+rVV10, of the electrons alone, at long wavelengths", "birefringence": "on the structure from r²SCAN+rVV10, of the electrons alone, at long wavelengths; in size"}, "values": {"electronic permittivity": 6.91, "refractive index": 2.63, "birefringence": 0.643}, "details": {"electronic permittivity": "a mean over directions, with 7.98 along a and 4.77 along c of the calculated I4/mmm cell", "refractive index": "a mean over directions, with 2.83 along a and 2.18 along c of the calculated I4/mmm cell"}, "vCPU_hours": 24, "longest_run": "Our DFT code, PBEsol+U DFPT Γ-point phonons, permittivity and Born charges with their ground state (14 atoms, 200 k-points, 800-point k-mesh for the field's response in a reduced basis, spin-polarised): 26 min on 16 vCPUs (Intel Xeon)", "time_is_shared_with": ["r²SCAN+rVV10, with PBEsol+U's ε∞"]}, {"method": "PBEsol+U", "program": "our DFT code", "structure_from": "r²SCAN+D3", "calculation": "the dielectric response", "magnetic_order_of_its_ground_state": "antiferromagnetic", "qualified_as": {"electronic permittivity": "on the structure from r²SCAN+D3", "refractive index": "on the structure from r²SCAN+D3, of the electrons alone, at long wavelengths", "birefringence": "on the structure from r²SCAN+D3, of the electrons alone, at long wavelengths; in size"}, "values": {"electronic permittivity": 6.91, "refractive index": 2.63, "birefringence": 0.642}, "details": {"electronic permittivity": "a mean over directions, with 7.98 along a and 4.76 along c of the calculated I4/mmm cell", "refractive index": "a mean over directions, with 2.82 along a and 2.18 along c of the calculated I4/mmm cell"}, "vCPU_hours": 20, "longest_run": "Our DFT code, PBEsol+U DFPT Γ-point phonons, permittivity and Born charges with their ground state (14 atoms, 200 k-points, 800-point k-mesh for the field's response in a reduced basis, spin-polarised): 25 min on 16 vCPUs (Intel Xeon)", "time_is_shared_with": ["r²SCAN+D3, with PBEsol+U's ε∞"]}, {"method": "PBEsol+U", "program": "our DFT code", "structure_from": "r²SCAN+D4", "calculation": "the dielectric response", "magnetic_order_of_its_ground_state": "antiferromagnetic", "qualified_as": {"electronic permittivity": "on the structure from r²SCAN+D4", "refractive index": "on the structure from r²SCAN+D4, of the electrons alone, at long wavelengths", "birefringence": "on the structure from r²SCAN+D4, of the electrons alone, at long wavelengths; in size"}, "values": {"electronic permittivity": 6.91, "refractive index": 2.63, "birefringence": 0.645}, "details": {"electronic permittivity": "a mean over directions, with 7.98 along a and 4.75 along c of the calculated I4/mmm cell", "refractive index": "a mean over directions, with 2.83 along a and 2.18 along c of the calculated I4/mmm cell"}, "vCPU_hours": 18, "longest_run": "Our DFT code, PBEsol+U DFPT Γ-point phonons, permittivity and Born charges with their ground state (14 atoms, 200 k-points, 800-point k-mesh for the field's response in a reduced basis, spin-polarised): 20 min on 16 vCPUs (AMD EPYC)", "time_is_shared_with": ["r²SCAN+D4, with PBEsol+U's ε∞"]}, {"method": "PBEsol+U", "program": "our DFT code", "structure_from": "r²SCAN+U", "calculation": "the dielectric response", "magnetic_order_of_its_ground_state": "antiferromagnetic", "qualified_as": {"electronic permittivity": "on the structure from r²SCAN+U", "refractive index": "on the structure from r²SCAN+U, of the electrons alone, at long wavelengths", "birefringence": "on the structure from r²SCAN+U, of the electrons alone, at long wavelengths; in size"}, "values": {"electronic permittivity": 6.93, "refractive index": 2.63, "birefringence": 0.654}, "details": {"electronic permittivity": "a mean over directions, with 8.02 along a and 4.75 along c of the calculated I4/mmm cell", "refractive index": "a mean over directions, with 2.83 along a and 2.18 along c of the calculated I4/mmm cell"}, "vCPU_hours": 17, "longest_run": "Our DFT code, PBEsol+U DFPT Γ-point phonons, permittivity and Born charges with their ground state (14 atoms, 200 k-points, 800-point k-mesh for the field's response in a reduced basis, spin-polarised): 16 min on 16 vCPUs (AMD EPYC)", "time_is_shared_with": ["r²SCAN+U, with PBEsol+U's ε∞"]}, {"method": "r²SCAN+U with independent particles and r²SCAN+U's gap", "program": "our DFT code", "structure_from": "r²SCAN+U", "calculation": "an absorption spectrum", "magnetic_order_of_its_ground_state": "antiferromagnetic", "qualified_as": {"electronic permittivity": "a mean over directions", "refractive index": "at long wavelengths; a mean over directions", "birefringence": "at long wavelengths; in size"}, "values": {"electronic permittivity": 5.73, "refractive index": 2.39, "birefringence": 0.415}, "vCPU_hours": 2.0, "longest_run": "Our DFT code, r²SCAN+U single point with independent-particle optics (14 atoms, 200 k-points, 88 empty bands, spin-polarised): 7.0 min on 16 vCPUs (AMD EPYC)"}, {"method": "r²SCAN+U, with PBEsol+U's ε∞", "program": "our DFT code", "structure_from": "r²SCAN+U", "calculation": "the dielectric response", "magnetic_order_of_its_ground_state": "antiferromagnetic", "values": {"static permittivity": 20.5}, "details": {"static permittivity": "a mean over directions, with 23.2 along a and 15.2 along c of the calculated I4/mmm cell"}, "vCPU_hours": 17, "longest_run": "Our DFT code, PBEsol+U DFPT Γ-point phonons, permittivity and Born charges with their ground state (14 atoms, 200 k-points, 800-point k-mesh for the field's response in a reduced basis, spin-polarised): 16 min on 16 vCPUs (AMD EPYC)", "time_is_shared_with": ["PBEsol+U"]}], "hybrid functionals": [{"method": "r²SCAN with independent particles and HSE06's gap", "program": "our DFT code", "structure_from": "r²SCAN", "calculation": "an absorption spectrum", "magnetic_order_of_its_ground_state": "antiferromagnetic", "qualified_as": {"electronic permittivity": "a mean over directions"}, "values": {"electronic permittivity": 5.11}, "vCPU_hours": 8.3, "longest_run": "Our DFT code, r²SCAN single point with independent-particle optics (14 atoms, 600 k-points, 88 empty bands, spin-polarised): 28 min on 16 vCPUs (AMD EPYC)", "time_is_shared_with": ["r²SCAN with independent particles and HSE06's gap, at 589 nm", "r²SCAN with independent particles and HSE06's gap, at long wavelengths"]}, {"method": "r²SCAN with independent particles and HSE06's gap, at 589 nm", "program": "our DFT code", "structure_from": "r²SCAN", "calculation": "an absorption spectrum", "magnetic_order_of_its_ground_state": "antiferromagnetic", "qualified_as": {"refractive index": "a mean over directions", "birefringence": "in size"}, "values": {"refractive index": 2.41, "birefringence": 0.6}, "vCPU_hours": 8.3, "longest_run": "Our DFT code, r²SCAN single point with independent-particle optics (14 atoms, 600 k-points, 88 empty bands, spin-polarised): 28 min on 16 vCPUs (AMD EPYC)", "time_is_shared_with": ["r²SCAN with independent particles and HSE06's gap", "r²SCAN with independent particles and HSE06's gap, at long wavelengths"]}, {"method": "r²SCAN with independent particles and HSE06's gap, at long wavelengths", "program": "our DFT code", "structure_from": "r²SCAN", "calculation": "an absorption spectrum", "magnetic_order_of_its_ground_state": "antiferromagnetic", "qualified_as": {"refractive index": "a mean over directions", "birefringence": "in size"}, "values": {"refractive index": 2.26, "birefringence": 0.426}, "vCPU_hours": 8.3, "longest_run": "Our DFT code, r²SCAN single point with independent-particle optics (14 atoms, 600 k-points, 88 empty bands, spin-polarised): 28 min on 16 vCPUs (AMD EPYC)", "time_is_shared_with": ["r²SCAN with independent particles and HSE06's gap", "r²SCAN with independent particles and HSE06's gap, at 589 nm"]}, {"method": "r²SCAN+U with independent particles and HSE06's gap", "program": "our DFT code", "structure_from": "r²SCAN+U", "calculation": "an absorption spectrum", "magnetic_order_of_its_ground_state": "antiferromagnetic", "qualified_as": {"electronic permittivity": "a mean over directions"}, "values": {"electronic permittivity": 4.71}, "vCPU_hours": 3.6, "longest_run": "Our DFT code, r²SCAN+U single point with independent-particle optics (14 atoms, 200 k-points, 88 empty bands, spin-polarised): 7.6 min on 16 vCPUs (AMD EPYC)", "time_is_shared_with": ["r²SCAN+U with independent particles and HSE06's gap, at 589 nm", "r²SCAN+U with independent particles and HSE06's gap, at long wavelengths"]}, {"method": "r²SCAN+U with independent particles and HSE06's gap, at 589 nm", "program": "our DFT code", "structure_from": "r²SCAN+U", "calculation": "an absorption spectrum", "magnetic_order_of_its_ground_state": "antiferromagnetic", "qualified_as": {"refractive index": "a mean over directions", "birefringence": "in size"}, "values": {"refractive index": 2.26, "birefringence": 0.359}, "vCPU_hours": 3.6, "longest_run": "Our DFT code, r²SCAN+U single point with independent-particle optics (14 atoms, 200 k-points, 88 empty bands, spin-polarised): 7.6 min on 16 vCPUs (AMD EPYC)", "time_is_shared_with": ["r²SCAN+U with independent particles and HSE06's gap", "r²SCAN+U with independent particles and HSE06's gap, at long wavelengths"]}, {"method": "r²SCAN+U with independent particles and HSE06's gap, at long wavelengths", "program": "our DFT code", "structure_from": "r²SCAN+U", "calculation": "an absorption spectrum", "magnetic_order_of_its_ground_state": "antiferromagnetic", "qualified_as": {"refractive index": "a mean over directions", "birefringence": "in size"}, "values": {"refractive index": 2.17, "birefringence": 0.27}, "vCPU_hours": 3.6, "longest_run": "Our DFT code, r²SCAN+U single point with independent-particle optics (14 atoms, 200 k-points, 88 empty bands, spin-polarised): 7.6 min on 16 vCPUs (AMD EPYC)", "time_is_shared_with": ["r²SCAN+U with independent particles and HSE06's gap", "r²SCAN+U with independent particles and HSE06's gap, at 589 nm"]}]}, "without_a_value": [{"methods": ["the dielectric response, on HSE06 in our DFT code", "the dielectric response, on HSE06+D3 in our DFT code", "the dielectric response, on PBE0 in our DFT code", "the dielectric response, on B3LYP in our DFT code", "the electrons' response (functional: hse06)"], "why": "It gave no result. The electrons did not reach self-consistency."}, {"methods": ["the dielectric response, on HSEsol in our DFT code"], "why": "It ran, and gave no value of this that we count. Its report says: Permittivity: no result. In HSEsol the crystal doesn't keep its magnetic order."}, {"methods": ["the dielectric response, on r²SCANh in our DFT code"], "why": "It ran, and gave no value of this that we count. Its report says: A magnet's response isn't set up here in r²SCANh."}, {"methods": ["the dielectric response, on r²SCAN0 in our DFT code"], "why": "It ran, and gave no value of this that we count. Its report says: A magnet's response isn't set up here in r²SCAN0."}, {"methods": ["the dielectric response, on LDA in our DFT code"], "why": "Our set-up doesn't run it: A permittivity needs an insulator, and this crystal has no gap, or almost none. That goes by its ground state in LDA, and not by the real crystal."}, {"methods": ["the dielectric response, on PBEsol in our DFT code"], "why": "Our set-up doesn't run it: A permittivity needs an insulator, and this crystal has no gap, or almost none. That goes by its ground state in PBEsol, and not by the real crystal."}, {"methods": ["the dielectric response, on RPBE in our DFT code"], "why": "Our set-up doesn't run it: A permittivity needs an insulator, and this crystal has no gap, or almost none. That goes by its ground state in RPBE, and not by the real crystal."}, {"methods": ["the dielectric response, on revPBE in our DFT code"], "why": "Our set-up doesn't run it: A permittivity needs an insulator, and this crystal has no gap, or almost none. That goes by its ground state in revPBE, and not by the real crystal."}, {"methods": ["the dielectric response, on BLYP in our DFT code"], "why": "Our set-up doesn't run it: A permittivity needs an insulator, and this crystal has no gap, or almost none. That goes by its ground state in BLYP, and not by the real crystal."}, {"methods": ["the dielectric response, on revPBE+D3 in our DFT code"], "why": "Our set-up doesn't run it: A permittivity needs an insulator, and this crystal has no gap, or almost none. That goes by its ground state in revPBE+D3, and not by the real crystal."}, {"methods": ["the dielectric response, on PBE in our DFT code"], "why": "Our set-up doesn't run it: A permittivity needs an insulator, and this crystal has no gap, or almost none. That goes by its ground state in PBE, and not by the real crystal."}, {"methods": ["the dielectric response, on PBE+D3 in our DFT code"], "why": "Our set-up doesn't run it: A permittivity needs an insulator, and this crystal has no gap, or almost none. That goes by its ground state in PBE+D3, and not by the real crystal."}, {"methods": ["the electrons' response (functional: pbesol)"], "why": "It ran, and gave no value of this that we count. Its report says: Electronic permittivity: no result. In PBEsol this magnet came out with no gap, or almost none. Its states weren't searched in that functional, so that needn't be the lowest."}, {"methods": ["the electrons' response (functional: r2scan)"], "why": "Our set-up doesn't run it: The response to a field isn't set up here in r²SCAN for a magnet."}, {"methods": ["an absorption spectrum (gap: G0W0)"], "why": "Our set-up doesn't run it: VASP has no PAW file for GW of Gd."}, {"methods": ["an absorption spectrum with spin–orbit coupling"], "why": "Our set-up doesn't run it: A magnet's spectrum with spin–orbit coupling hasn't been set up here."}]}